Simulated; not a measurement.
{"subject": "Diffusion of one Hf adatom on bare InAs(110)", "series": ["Adatoms on bare InAs(110), in which the adatom changes", "Hf adatoms on bare faces of compounds and semiconductors, in which the substrate changes"], "substrate": "The cell has In₃₀As₃₀ and one adatom, in 12.90 × 12.16 Å at 90°, and is 24.6 Å high. The slab was cut from the bulk crystal, with 5 atomic layers and a bare, relaxed back. The lowest 2 are held. Its lattice constants are r²SCAN+rVV10's. The clean slab was relaxed in each semilocal method, also from one random shake, which found nothing lower by over 0.02 eV.", "method": {"r²SCAN+rVV10": "Plane-wave PAW in the DFT code, with a cutoff of 450 eV (the middle of a smooth one), 2 × 2 k-points shifted off Γ, Gaussian smearing of 0.01 eV extrapolated to zero, and a dipole correction. Spin is collinear, with a free moment. Each site and saddle is converged to 0.03 eV/Å on DFT's own forces, and each saddle's DFT curvature along its path is negative or nearly zero, unless a doubt says otherwise. Forces had an SCF tolerance of 1e-6 eV an atom, which is looser than the default. Each energy had the default, and the program's search for lower electronic states.", "rev-vdW-DF2": "Converged in the same way in the same cell, with a cutoff of 420 eV. Its points began at r²SCAN+rVV10's, and it had no search of its own for other sites or paths.", "PBEsol": "Converged in the same way in the same cell, with a cutoff of 420 eV. Its points began at r²SCAN+rVV10's, and it had no search of its own for other sites or paths.", "HSE06+D3(BJ)": "Single points on r²SCAN+rVV10's structures, at 420 eV, with the search for lower electronic states. D3 has its published weights, under which its coefficients can jump along a path, so the barriers are HSE06's without it. Only each route's highest saddle was repeated.", "search": "The learned potential PET-MAD-S v1.6.0 and then PET-OMAD-S v1.0.0, corrected to this case's 16 r²SCAN+rVV10 points, proposed the structures. From 16 unlike places it found 0 sites and traced 0 paths between sites. Exchange with the surface's atoms isn't covered. Every energy here is DFT's, but which sites a saddle joins, and the stability of each point in other directions, rest on that corrected potential. Routes that stop at a minimum beneath the surface weren't sought.", "left_out": "The energies have no zero-point or thermal part, and no spin–orbit coupling. The cell is neutral, and the surface has no defects but those named."}, "known_errors": ["Against 87 measured barriers on flat faces, mostly of metals, r²SCAN+rVV10's median error is 26% (0.08 eV), more often too high than too low, which misses our mark of 20%. Between cases that share an adatom or a substrate and differ by over 0.1 eV, it has the right order in 169 of 186 pairs, with a mean error of 47% of the mean difference. The measurements have errors too, and those of different laboratories sometimes differ severalfold. Only 9 of them aren't on metals (Ge(001), Si(001), TiO2(110), graphene), and there the median error is 31% (0.09 eV), or 26% in PBEsol.", "Against 26 measured adsorption energies of metal atoms, nearly all on metals, r²SCAN+rVV10's median error is 26% (0.53 eV; always guessing the measured median gives 15%), and it binds too strongly in 21. That misses our mark of 10%.", "A harder search from other starts, begun on another potential, was made for 19 random cases of this sort (4 slower ones, on the less symmetric faces above all, had not ended, and may do worse). It changed 1 of 18 barriers by over 0.03 eV (+0.12 eV), and 3 more had a value in only one of the searches. Rearranged structures are only met by chance, and it met one over 0.1 eV below the usual search's lowest in 4 of those cases. In one its lowest site was 0.1 eV (3%) lower.", "Thicker or wider slabs of this sort weren't tried with an adatom."], "meanings": "An adsorption energy is from the clean slab and the free atom, and is negative where the atom binds. A barrier for hopping is the highest saddle on the lowest route that was found from the adatom's lowest site to a copy of it, less that site's energy. A structure counts as rearranged, and not as a site, if an atom of the slab has left its place, or if the adatom lies over 2 Å below where it would touch the slab from above (by covalent radii).", "energies_eV": {"adsorption energy in the rearranged structure": {"r²SCAN+rVV10": -5.516, "rev-vdW-DF2": -5.582, "PBEsol": -5.873, "HSE06+D3(BJ)": -5.376}}, "not_found": ["r²SCAN+rVV10 has no barrier for hopping in the easiest direction, as the starts that were followed sank or reacted on the learned potential. That is no proof that DFT has no site on the surface."], "agreement_between_methods": ["They agree on the sign of each energy that more than one of them gives."], "sites_and_saddles_in_r²SCAN+rVV10": {"rearranged structure": {"nearest_neighbours_A": "1 As at 2.52, 2 As at 2.56, 1 In at 2.92, 2 In at 3.14", "height_over_the_clean_slab's_outermost_atom_A": -0.36, "most_displaced_atom_of_the_slab": "In, by 1.45 Å, with its neighbours 1 As at 2.84, 2 As at 3.05, 1 Hf at 3.71 Å", "adatom's_Bader_charge_e": 1.56, "adatom's_Hirshfeld_moment_muB": 0.0, "highest_filled_and_lowest_empty_level_at_the_sampled_k_points_from_the_vacuum_eV": {"r²SCAN+rVV10": [-5.07, -3.86], "HSE06+D3(BJ)": [-5.19, -3.68]}, "atoms_around_the_adatom_A": "Hf 0.00 0.00 0.00; As 0.00 1.31 -2.15; As 2.08 -1.47 0.23; As -2.08 -1.47 0.23; In 0.00 2.89 0.45; In -2.24 -0.26 -2.19; In 2.24 -0.26 -2.19; In 0.00 -3.63 0.80"}}, "clean_surface": {"band_edges_on_a_Γ_centred_2x2_mesh_from_the_vacuum_eV": {"r²SCAN+rVV10": [-5.1, -4.14], "HSE06+D3(BJ)": [-5.23, -3.97]}, "the_same_at_the_k_points_of_the_adatom's_runs,_which_can_miss_the_edges": {"r²SCAN+rVV10": [-5.4, -3.71], "HSE06+D3(BJ)": [-5.54, -3.54]}}, "free_atom": {"moment_muB": {"r²SCAN+rVV10": 2.0, "rev-vdW-DF2": 2.0, "PBEsol": 2.0, "HSE06+D3(BJ)": 2.0}}, "run_times": ["r²SCAN+rVV10 relaxation of a clean slab (60 atoms): 108 s on 16 vCPUs (AMD EPYC).", "search for sites and paths on the learned potential PET-MAD-S v1.6.0 (61 atoms): 337 s on 8 vCPUs (AMD EPYC).", "r²SCAN+rVV10 single points that steer the search in the DFT code, 6 runs (61 atoms): 13 to 29 s each on one H100.", "search for sites and paths on the learned potential PET-OMAD-S v1.0.0, corrected to the DFT points so far, 3 runs (61 atoms): 33 to 792 s each on 8 vCPUs (AMD EPYC, Intel Xeon).", "r²SCAN+rVV10 points that settle a minimum, and its search for lower states, in the DFT code (61 atoms): 46 s on one H100.", "r²SCAN+rVV10 single point of a clean slab, with the search for lower states, in the DFT code (60 atoms): 151 s on 16 vCPUs (AMD EPYC).", "r²SCAN+rVV10 states of a free atom in the DFT code (1 atoms): 61 s on 8 vCPUs (AMD EPYC).", "r²SCAN+rVV10 single point of a clean slab, for its band edges, in the DFT code (60 atoms): 16 s on one H200.", "rev-vdW-DF2 relaxation of a clean slab, 2 runs (60 atoms): 60 to 90 s each on 16 vCPUs (AMD EPYC).", "rev-vdW-DF2 single point of a clean slab, with the search for lower states, in the DFT code (60 atoms): 99 s on 16 vCPUs (AMD EPYC).", "rev-vdW-DF2 states of a free atom in the DFT code (1 atoms): 70 s on 8 vCPUs (Intel Xeon).", "rev-vdW-DF2 points that settle a minimum, and its search for lower states, in the DFT code (61 atoms): 30 s on one H100.", "PBEsol relaxation of a clean slab, 2 runs (60 atoms): 11 to 75 s each on 16 vCPUs (AMD EPYC).", "PBEsol single point of a clean slab, with the search for lower states, in the DFT code (60 atoms): 97 s on 16 vCPUs (AMD EPYC).", "PBEsol states of a free atom in the DFT code (1 atoms): 22 s on 8 vCPUs (AMD EPYC).", "PBEsol points that settle a minimum, and its search for lower states, in the DFT code (61 atoms): 33 s on one H100.", "HSE06+D3(BJ) single point of a clean slab, with the search for lower states, in the DFT code (60 atoms): 39 s on one H200.", "HSE06+D3(BJ) states of a free atom in the DFT code (1 atoms): 47 s on 8 vCPUs (AMD EPYC 9755).", "HSE06+D3(BJ) single point of a clean slab, for its band edges, in the DFT code (60 atoms): 11 s on one H200.", "HSE06+D3(BJ) single points, with the search for lower states, in the DFT code (61 atoms): 41 s on one H100."]}